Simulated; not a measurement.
{"series": "desorption of a group V dimer, as the crystal changes (reaction: 2 Sb (top layer) → Sb₂(g) + a dimer vacancy; face: (001)-2×1; cover of the other sites: none; at the two atoms of one dimer (bare Sb and bare Sb))", "what_changes": "the crystal", "about": "These values are gathered from the members' own records, and the series may have further members that aren't given here. A pair of members is compared in the methods that have both. The methods disagree on it if two put it in opposite orders, each by more than any stated margin, and it's otherwise too close to tell if one is within that margin. Signs are counted likewise. A percentage is null where the mean size is within the margin. Agreement between methods doesn't show that they're right.", "quantities": [{"quantity": "the reaction energy, in eV", "methods_and_checks": ["Plane-wave PAW DFT on slabs in the DFT code, with no zero-point terms. A learned potential proposed the structures, r²SCAN+rVV10 converged them, and any other method is a single point on those. This sort of step hasn't been checked against measurements. Where 17 of our saddles' energies from the gas were set against experiments, mostly for small molecules on silicon and metals, r²SCAN+rVV10 was off by 0.38 eV on average (70% of their mean size), and too low in 16. On the same structures the error was 0.30 eV (55%) in rev-vdW-DF2, 0.28 eV (51%) in RPBE. RPBE has no dispersion term, so can put a state that dispersion binds, as it does a large adsorbed molecule, far too high. The methods' agreement is therefore also counted without it."], "members": [{"member": "Ge", "note": "The program warned of one of its states in HSE06-D3(BJ).", "r²SCAN+rVV10": 5.36, "HSE06-D3(BJ)": 5.92, "rev-vdW-DF2": 4.27, "RPBE": 3.35}, {"member": "Si", "note": "Its own record lists a doubt. The program warned of one of its states in RPBE.", "r²SCAN+rVV10": 5.68, "HSE06-D3(BJ)": 6.42, "rev-vdW-DF2": 5.21, "RPBE": 4.42}], "agreement": {"margin": 0.03, "all methods but RPBE": {"on_each_member's_sign": {"agree": 2, "disagree": 0}, "on_each_pair's_order": {"agree": 1, "disagree": 0}}, "all methods": {"on_each_member's_sign": {"agree": 2, "disagree": 0}, "on_each_pair's_order": {"agree": 1, "disagree": 0}}, "HSE06-D3(BJ) against r²SCAN+rVV10": {"on_each_member's_sign": {"agree": 2, "disagree": 0}, "on_each_pair's_order": {"agree": 1, "disagree": 0}, "mean_difference": 0.65, "mean_absolute_difference_as_percent_of_the_mean_size": 11.8, "mean_absolute_difference_in_changes_between_members_as_percent_of_their_mean_size": 56.3}, "rev-vdW-DF2 against r²SCAN+rVV10": {"on_each_member's_sign": {"agree": 2, "disagree": 0}, "on_each_pair's_order": {"agree": 1, "disagree": 0}, "mean_difference": -0.78, "mean_absolute_difference_as_percent_of_the_mean_size": 14.1, "mean_absolute_difference_in_changes_between_members_as_percent_of_their_mean_size": 193.8}, "RPBE against r²SCAN+rVV10": {"on_each_member's_sign": {"agree": 2, "disagree": 0}, "on_each_pair's_order": {"agree": 1, "disagree": 0}, "mean_difference": -1.64, "mean_absolute_difference_as_percent_of_the_mean_size": 29.6, "mean_absolute_difference_in_changes_between_members_as_percent_of_their_mean_size": 234.4}}}]}